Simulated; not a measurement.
{"formula": "PaNbMoO6", "space_group": "P-31c", "property": "refractive index and optical absorption", "method": {"name": "r²SCAN+U by independent particles, moved to HSE06's gap, without excitons, local fields, phonons or spin–orbit coupling", "program": "dft", "known_error": "We have no test on magnets, and in our tests on 54 other crystals with direct gaps over 1.2 eV, it missed the refractive index measured below the gap by 3% on average."}, "notes": ["Spin–orbit coupling, which is left out, may change the gap and this spectrum.", "The onsets share the error of HSE06's gap. In our one test on a magnet of a 4d or 5d metal HSE06's gap was about 2 eV wider than the measured one, and in 44 magnetic insulators of 3d metals it missed by 0.7 eV on average.", "The remaining notes are on the crystal's structure and ground state.", "Few compounds of Pa have been made, so a missing competing phase is likelier than usual.", "The gap in r²SCAN+U may be too narrow, but a U on Mo or W can also open a gap in a crystal that is really a metal.", "r²SCAN+U can choose the wrong magnetic order, or give one to a crystal that really has none."], "caution": "Some of these results are doubtful; see the notes after them.", "structure": {"cell": {"a": 5.512, "c": 8.844}, "sites": [["Pa", "2c", "1/3", "2/3", 0.25], ["Nb", "2d", "2/3", "1/3", 0.25], ["Mo", "2b", 0, 0, 0], ["O", "12i", 0.0225, 0.3467, 0.6286]], "relaxed_in": "r²SCAN+U (U = 2.7 eV on Mo)", "starting_structure": "a calculated one from the Alexandria database"}, "values": {"refractive_index_at_long_wavelengths": 2.57, "electronic_permittivity": 6.61, "refractive_index_at_589_nm": 2.4, "refractive_index_at_589_nm_by_polarisation": {"across c": 2.56, "along c": 2.09}, "birefringence_at_long_wavelengths": 0.447, "birefringence_at_589_nm": 0.676, "abbe_number": null, "onset_of_direct_absorption_at_1_per_μm_eV": 1.12, "onset_above_band_gap_eV": 0.0, "onset_of_direct_absorption_at_10_per_μm_eV": 1.58, "direct_absorption_at_589_nm_per_μm": 12, "efficiency_of_an_ideal_solar_cell_0.5_μm_thick_by_direct_absorption_percent": 32.9}, "ground_state": {"method": "r²SCAN+U", "program": "dft", "energy_above_hull_meV_per_atom": 181, "magnetic_order": "antiferromagnetic"}, "notes_on_the_results": {"notes": ["Every transition is moved up by 0.89 eV, which makes the least direct gap 1.12 eV, as in HSE06. That is also its band gap.", "The transition across r²SCAN+U's least direct gap is weak: its Kane energy 2|p|²/m is 0.05 eV, as a mean over polarisations (0.05 across c and 0.07 along c). No transition at that point up to 3.0 eV higher has a mean Kane energy of 1 eV.", "Some polarisation reaches 1 per μm at 1.12 eV, and at 1.41 eV all of them do, a spread of 0.29 eV.", "Up to 8 eV, the mean ε₂, smoothed by 0.1 eV, has peaks of 3.1 at 1.7 eV, 2.6 at 2.9 eV, 2.7 at 4.0 eV and 5.0 at 5.8 eV.", "Light of 589 nm lies above the direct gap, so the index there is the real part of a complex one, which we haven't tested and which can change fast with the wavelength. The mean index rises by 0.0354 from 656 to 486 nm, for an Abbe number of 39.0, which doesn't count, since the crystal absorbs at or near those wavelengths.", "Sunlight (AM1.5G) offers 43.8 mA/cm² above the band gap of 1.12 eV, of which a film 500 nm thick on a mirror, with no reflection at its front, absorbs 43.1. With only the radiative loss of a perfect absorber with that gap, a film's efficiency would be 32.9%. That is as uncertain as the absorption near the edge.", "The shift exceeds the gap that it corrects, so the strength of the absorption near the edge is uncertain. Where that absorption is strong, the index is uncertain too, even at long wavelengths. In a magnet one shift for all transitions is crude, and those within an ion's own shell, which colour many such crystals, are missing. Its magnetic order, with its orbitals, has less symmetry than the given structure, and so adds to any difference between polarisations. Domains, or warmth, would average that part out. With Pa, spin–orbit coupling could lower the edge by anything from almost nothing to about 1.2 eV, and no value from this spectrum is corrected for that. If p, d or f levels of Pa form a band edge, spin–orbit coupling mixes them, which can brighten a weak or forbidden transition, though not one that parity forbids, and can shrink the spread between polarisations. r²SCAN+U misplaces the f levels of Pa, so the transitions from or to them are unreliable.", "The order of its spins splits polarisations that the given structure makes alike, so the spread of the onsets is unsure, and the birefringence may owe something to that order.", "HSE06 can hold up moments and open a false gap in a compound of a 4d or 5d metal that is really a metal, as many ruthenates and molybdates are.", "The remaining notes are on the crystal's structure and ground state.", "The lowest calculated mixture of competing phases rests on the fitted energy of Mo, with which that metal's compounds are usually off by 0.1 eV for each of its atoms, and seldom by over 0.3. Alloys and other metal-rich compounds of Mo are left out in r²SCAN+U, and one of them might lower the mixture.", "In its magnetic order, a distortion strains the crystal by up to 1.0% and shifts atoms by up to 0.06 Å, which is averaged out in the structure that is given.", "The ground state's band edges weren't searched for again with spin–orbit coupling, so its gap with that may be too wide."]}, "run_times": {"this_property": ["HSE06 single point with band energies (36 atoms, 16 k-points, bands at 5 k-points, spin-polarised): 14 min on 16 vCPUs (Intel Xeon).", "r²SCAN+U single point with independent-particle optics (36 atoms, 300 k-points, 190 empty bands, k·p interpolation between the k-points, spin-polarised): 60 min on 32 vCPUs (AMD EPYC).", "r²SCAN+U single point with independent-particle optics (36 atoms, 300 k-points, 1 k-point for the optics, 129 empty bands, spin-polarised): 8.8 min on 16 vCPUs (Intel Xeon).", "Together these used 38 vCPU-hours."]}}